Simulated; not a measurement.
{"formula": "Mn2Pd7Au2", "space_group": "Imm2", "property": "orbital make-up of the electronic states", "method": {"name": "r²SCAN, with Löwdin's projections of the states", "program": "our DFT code", "known_error": "In our tests on 61 crystals, our DFT code and VASP agreed within 0.05 eV on a centre and 1 point on a share nine times in ten, but another choice of orbitals often changes a share by 10 to 60% of itself, and typically moves a centre by 0.1 eV, or by 0.3 for an early metal's d and 0.7 for a metal's p."}, "notes": ["Our DFT code projects the states on free atoms' orbitals, made orthogonal by Löwdin's method, and our own script averages over energy, so counts and shares are approximate.", "A shell's centre is the mean energy of the middle 80% of its filled states, over all its element's atoms, and its marks are the means around their 10% and 90% points. Its count includes its share of the bonds, so a formally empty shell has one too.", "Energies are from the Fermi level, and states are counted down to −12 eV. A shell may have gaps between its marks, so its centre is a mean and needn't be a level. Weight in a distant band can pull a mark far out, and the centre too.", "Densities of states are of both spins, and are converged to about 5%, except beside narrow peaks and in dips. Those at the Fermi level are averaged over about 0.1 eV, so beside a steep edge they take in its tail.", "The rest of the states lies in shells that aren't named, such as most elements' outer s, or in no orbital, as between the atoms. Most metals' empty p shells aren't projected on, so their neighbours' counts and shares take in part of that weight.", "These states are calculated without spin–orbit coupling, which would split Au 5d.", "The remaining notes are on the crystal's structure and ground state.", "r²SCAN can give a metal moments that are too large, or that the real one lacks, and can choose the wrong order."], "values": {"filled_shells": {"Mn 3d": {"electrons_per_atom": 5.4, "centre_eV": -2.9, "lower_mark_eV": -4.5, "upper_mark_eV": -1.0}, "Pd 4d": {"electrons_per_atom": 9.4, "centre_eV": -2.37, "lower_mark_eV": -4.6, "upper_mark_eV": -0.7}, "Au 5d": {"electrons_per_atom": 9.7, "centre_eV": -4.14, "lower_mark_eV": -5.5, "upper_mark_eV": -1.5}}, "states_at_the_fermi_level_per_eV_per_atom": 0.33, "mean_states_per_eV_per_atom_in_ranges_from_the_fermi_level": {"−1.5 to 0 eV": 1.58, "−0.3 to 0 eV": 0.64, "0 to 0.3 eV": 0.31, "0 to 1.5 eV": 0.31}, "shares_at_the_fermi_level_percent": {"Pd 4d": 54, "Mn 3d": 7, "Au 5d": 6, "the rest": 34}, "states_at_the_fermi_level_per_eV_per_atom_of_its_element": {"Mn 3d": 0.12, "Pd 4d": 0.28, "Au 5d": 0.1}}, "structure": {"cell": {"a": 4.179, "b": 12.03, "c": 6.929}, "sites": [["Mn", "4d", 0, 0.1984, 0], ["Pd", "2a", 0, 0, 0.193], ["Pd", "4d", 0, 0.1534, 0.4943], ["Pd", "4d", 0, 0.3419, 0.7125], ["Pd", "4d", 0, 0.3441, 0.2812], ["Au", "2a", 0, 0, 0.8006], ["Au", "2b", 0, 0.5, 0.9905]], "relaxed_in": "r²SCAN", "starting_structure": "a calculated one from the Alexandria database"}, "ground_state": {"method": "r²SCAN", "program": "our DFT code", "energy_above_hull_meV_per_atom": 87, "magnetic_order": "antiferromagnetic"}, "notes_on_the_results": {"notes": ["Within 1.5 eV of the Fermi level the density of states, per eV and atom and averaged over about 0.1 eV, is highest (2.23) at −1.15 eV. Within 1.5 eV of the Fermi level it is lowest (0.29) at +1.00 eV."]}, "run_times": {"this_property": ["Our DFT code, r²SCAN single point with density of states (11 atoms, 9×9×9 k-mesh, 17×17×17 k-mesh for the density of states, spin-polarised): 8.2 min on 16 vCPUs (AMD EPYC)."]}}